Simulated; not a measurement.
{"what": "The passage of one Zr atom through graphene with a divacancy.", "series": ["Metals through graphene with a divacancy (the metal changes)", "Zr through openings in graphene (the opening changes)", "Zr through sheets with a divacancy (the sheet changes)"], "method": "Plane-wave PAW DFT in our DFT code, with a smooth cutoff about 390 eV, Gaussian smearing of 0.05 eV, a dipole correction and a search for lower electronic states at each minimum and top. Structures, and every value that names no other method, are from r²SCAN+rVV10 on a shifted 2×2 k-mesh, at its own lattice constant. The values of HSE06+rVV10, rev-vdW-DF2, RPBE are single points at those structures, and not their own minima or saddles. HSE06's rVV10 has our DFT code's own fitted damping. RPBE has no dispersion. Each value under energies includes the change that r²SCAN+rVV10 gave on a shifted 4×4 k-mesh. The periodic cell is neutral, with one guest, and the sheet free-standing, with no substrate, metal film or field. Energies are static, with no zero-point or thermal terms, and with collinear spin and no spin–orbit coupling.", "search": "The learned potential PET-MAD-S 1.6 proposed the structures: it dropped the atom on up to ten spots of each face (or of one, where they're alike) and put it at 16 random places in the sheet, all within 2.5 Å of the defect's middle, and relaxed 15 ways through, of which 1 had its minima relaxed in DFT. The minima and tops given here were then relaxed in r²SCAN+rVV10, with every atom free and the cell fixed, the tops by a climbing elastic band. The atom was also dropped into the widest channel in r²SCAN+rVV10 itself. The path is the lowest over all those hops, which may be joined through copies by symmetry. Hops that looked far lower than the highest weren't climbed. No path was tried on which the atom stays behind in place of one of the sheet's, so a lower route may exist.", "lab_check": "The barriers are unchecked, as we found no measured one for a metal's passage through a known opening. Against related measurements, mostly on supported sheets or bulk crystals, r²SCAN+rVV10 missed two of our marks. Taking a top under the free atom's energy plus 0.3 eV as passable, it gave 4 of 5 reported outcomes (3 of them inferred with DFT's help), but not the only one that was blocked, Au at bilayer silica. For K on graphene it gave a binding 46% (0.46 eV) stronger, and a height just over 7% lower, than those on graphite, against marks of 25% and 7%. It met our marks on 6 bond lengths in graphene's holes (1.2% off on average; 4 are EXAFS fits of N-doped carbon powders) and on adatoms' sites and magnetism (5 of 6 right, but not Co's site).", "known_errors": "The search can miss a lower path or minimum. A second one, with other random starts and twice the effort, moved 5 of 58 random cases' barriers by over 0.1 eV: one down by 0.4 eV (53%), and four up by 8 to 14%. Another learned potential led DFT to a barrier over 0.1 eV lower in 2 of 27 (by 4 to 5%), and to such a deeper minimum in 1 of 28 (by 7% of its binding). Cells about twice as large moved 10 barriers by 0.05 eV on average (1.5% of their mean, but 45% of the smallest), and their binding energies by up to 7%, though the cases that depend most on the k-mesh weren't among them. In 4 cases VASP, on the same structures, differed by up to 0.02 eV in the barrier (at most 8%) and up to 0.13 eV in the binding energy (29% of that one).", "definitions": "A minimum counts if the guest has pulled none of the sheet's atoms from its place and lies within 3.3 Å of the defect's axis, or else only where no other was found. A landing is the lowest such one that an atom dropped from that side relaxed into, which can lie within the sheet, or at which the proposed paths stopped at over 0.5 Å from the middle on that side, if the way from there has the same top. A barrier is the path's top over that landing, so it leaves out the energy to get away again afterwards. The binding energy is the free atom's and the empty sheet's, less that of the deepest minimum that counts, which needn't lie on the path. A height is over the sheet's middle plane, as that lies about the atom. The solid metal is hcp Zr.", "empty_sheet": {"cell": "C70", "unstrained_lattice_constant_A": 2.455, "faces_are_alike": true, "widest_straight_channel_radius_to_the_nuclei_A": 1.77, "buckling_A": 0.01, "cell_moment_muB": {"r²SCAN+rVV10": 0.0, "HSE06+rVV10": 0.0, "rev-vdW-DF2": 0.0, "RPBE": 0.0}, "work_function_of_the_upper_face_eV": 4.47, "about": "This is the lowest form that was found from starts near the plain cut. One whose atoms have hopped to other sites could be lower.", "largest_move_as_the_opening_relaxed_A": 0.34}, "free_atom_moment_muB": {"r²SCAN+rVV10": 4.0, "HSE06+rVV10": 4.0, "rev-vdW-DF2": 2.0, "RPBE": 2.0}, "outcome": "In r²SCAN+rVV10 the opening holds the atom 6.3 eV more tightly than the perfect sheet does, so getting away costs more than passing.", "energies": {"barrier_from_above_eV": {"r²SCAN+rVV10": 2.36, "HSE06+rVV10": 2.41, "rev-vdW-DF2": 2.35, "RPBE": 2.2}, "binding_energy_eV": {"r²SCAN+rVV10": 8.13, "HSE06+rVV10": 8.53, "rev-vdW-DF2": 7.94, "RPBE": 6.88}, "top_over_the_free_atom_eV": {"r²SCAN+rVV10": -5.77, "HSE06+rVV10": -6.12, "rev-vdW-DF2": -5.59, "RPBE": -4.68}, "deepest_minimum_over_the_solid_metal_eV": {"r²SCAN+rVV10": -2.17}, "top_over_the_solid_metal_eV": {"r²SCAN+rVV10": 0.19}, "deepest_minimum_over_an_adatom_on_the_perfect_sheet_eV": {"r²SCAN+rVV10": -6.27, "HSE06+rVV10": -6.53, "rev-vdW-DF2": -5.78, "RPBE": -5.49}, "top_over_an_adatom_on_the_perfect_sheet_eV": {"r²SCAN+rVV10": -3.9, "HSE06+rVV10": -4.11, "rev-vdW-DF2": -3.44, "RPBE": -3.3}}, "agreement": {"barrier_from_above": "The 4 functionals span 0.21 eV (9% of r²SCAN+rVV10's value), and agree on the sign.", "binding_energy": "The 4 functionals span 1.65 eV (20% of r²SCAN+rVV10's value), and agree on the sign.", "top_over_the_free_atom": "The 4 functionals span 1.44 eV (25% of r²SCAN+rVV10's value), and agree on the sign."}, "rates": {"about": "log₁₀ of the passages a second of an atom at the upper landing, by Arrhenius's law with an assumed, and not calculated, attempt frequency of 10¹³ per second. It leaves out getting away on the far side, and the atom's leaving by easier ways.", "at_100_C": {"r²SCAN+rVV10": -18.9, "HSE06+rVV10": -19.5, "rev-vdW-DF2": -18.7, "RPBE": -16.7, "spread_in_decades": 2.8}, "at_400_C": {"r²SCAN+rVV10": -4.7, "HSE06+rVV10": -5.0, "rev-vdW-DF2": -4.6, "RPBE": -3.5, "spread_in_decades": 1.6}}, "landing_from_above": {"height_A": 1.11, "nearest_neighbours_A": {"C": [2.16, 2.16, 2.17, 2.17]}, "guest_hirshfeld_moment_muB": 0.0, "guest_bader_charge_e": 1.94, "sheet_bonds_opened": ["C–C from 1.81 to 2.64 Å", "C–C from 1.81 to 2.64 Å"], "largest_move_of_a_sheet_atom_A": 0.6, "cell_moment_muB": {"r²SCAN+rVV10": 0.0, "HSE06+rVV10": 0.0, "rev-vdW-DF2": 0.0, "RPBE": 0.0}, "work_function_of_the_upper_face_eV": 3.65}, "top_of_the_path": {"height_A": 0.0, "nearest_neighbours_A": {"C": [2.09, 2.09, 2.17, 2.17, 2.66, 2.66]}, "guest_hirshfeld_moment_muB": 0.0, "guest_bader_charge_e": 2.24, "sheet_bonds_opened": ["C–C from 1.81 to 2.78 Å", "C–C from 1.81 to 3.23 Å"], "largest_move_of_a_sheet_atom_A": 1.01, "cell_moment_muB": {"r²SCAN+rVV10": 0.0, "HSE06+rVV10": 0.0, "rev-vdW-DF2": 0.0, "RPBE": 0.0}, "work_function_of_the_upper_face_eV": 4.32, "energy_of_bending_the_sheet_alone_eV": 4.54}, "path": {"about": "From above to below, in r²SCAN+rVV10, without the finer mesh. Energies count from the landing from above, and the images' include the smearing's entropy.", "steps": [{"minimum_eV": 0.0, "height_A": 1.11, "nearest_neighbours_A": {"C": [2.16, 2.16, 2.17, 2.17]}}, {"hop": "climbed", "top_eV": 2.36, "images_height_A": [1.11, 1.02, 0.0, -0.9, -1.06, -1.11], "images_eV": [0.0, 0.07, 2.36, 0.29, 0.03, 0.0], "images_cell_moment_muB": [0, 0, 0, 0, 0, 0]}, {"minimum_eV": 0.0, "height_A": -1.11, "nearest_neighbours_A": {"C": [2.16, 2.16, 2.17, 2.17]}}], "crosses_this_far_from_the_axis_A": 0.2}, "structures": {"about": "Cartesian positions in Å, from r²SCAN+rVV10, of the guest and of 24 of the sheet's atoms about its way.", "cell": [[14.728, 0.0, 0.0], [-7.364, 12.755, 0.0], [0.0, 0.0, 14.0]], "empty": ["C -1.94 2.46 0.00", "C -0.87 1.54 0.00", "C -1.89 3.87 0.00", "C 1.89 -3.87 0.01", "C 0.87 -1.54 0.00", "C 1.94 -2.46 0.00", "C 1.77 0.02 0.00", "C 3.10 -0.45 0.00", "C 0.43 2.20 0.00", "C 1.69 1.48 0.00", "C 0.53 3.72 0.00", "C 3.20 -1.84 0.01", "C 4.29 0.30 0.00", "C 2.95 2.32 0.00", "C 4.23 1.71 0.00", "C -4.29 -0.30 0.00", "C -2.95 -2.32 0.00", "C -3.10 0.45 0.00", "C -1.77 -0.02 0.00", "C -3.20 1.84 0.00", "C -0.53 -3.72 0.00", "C 0.64 -4.52 0.00", "C -1.69 -1.48 0.00", "C -0.43 -2.20 0.00"], "landing_from_above": ["Zr 0.03 0.05 1.33", "C -1.80 2.48 0.17", "C -0.56 1.84 0.27", "C -1.83 3.90 0.02", "C 1.83 -3.90 0.08", "C 0.56 -1.85 0.41", "C 1.80 -2.49 0.24", "C 1.87 0.44 0.27", "C 3.05 -0.32 0.17", "C 0.63 2.55 0.11", "C 1.89 1.82 0.11", "C 0.63 3.94 -0.05", "C 3.04 -1.76 0.19", "C 4.29 0.37 0.01", "C 3.10 2.51 -0.05", "C 4.31 1.78 -0.06", "C -4.30 -0.37 0.08", "C -3.10 -2.51 0.06", "C -3.06 0.32 0.24", "C -1.88 -0.44 0.41", "C -3.04 1.76 0.19", "C -0.63 -3.94 0.06", "C 0.61 -4.63 0.03", "C -1.89 -1.82 0.26", "C -0.63 -2.55 0.26"], "top_of_the_path": ["Zr 0.17 -0.10 0.00", "C -1.84 2.49 -0.27", "C -0.64 1.83 -0.58", "C -1.85 3.91 -0.23", "C 1.84 -3.91 0.21", "C 0.65 -1.92 0.91", "C 1.84 -2.49 0.36", "C 1.98 0.40 -0.91", "C 3.08 -0.35 -0.37", "C 0.61 2.52 -0.59", "C 1.90 1.80 -0.69", "C 0.62 3.92 -0.34", "C 3.04 -1.76 0.00", "C 4.31 0.36 -0.22", "C 3.09 2.50 -0.36", "C 4.31 1.78 -0.25", "C -4.31 -0.35 0.23", "C -3.08 -2.50 0.34", "C -3.08 0.35 0.26", "C -1.91 -0.36 0.57", "C -3.06 1.76 0.00", "C -0.62 -3.93 0.36", "C 0.61 -4.62 0.25", "C -1.87 -1.78 0.59", "C -0.61 -2.54 0.68"]}, "run_times": ["relaxation with r²SCAN+rVV10 in our DFT code (2 atoms): 4 s on 8 vCPUs (AMD EPYC).", "starting structures, relaxed by the learned potential PET-MAD-S 1.6 (70 atoms): 71 s on 4 vCPUs (AMD EPYC).", "r²SCAN+rVV10 relaxations in our DFT code, with searches for lower electronic states, 21 runs (70 to 71 atoms): 85 to 309 s each on 16 vCPUs (AMD EPYC).", "a search for resting places and paths, by the learned potential PET-MAD-S 1.6 (71 atoms): 580 s on 8 vCPUs (AMD EPYC).", "r²SCAN+rVV10 climbing elastic band in our DFT code, with a search for lower electronic states at its top, 2 runs (71 atoms): 315 to 359 s each on 16 vCPUs (AMD EPYC, Intel Xeon).", "single points in our DFT code, with searches for lower electronic states, by r²SCAN+rVV10, rev-vdW-DF2, RPBE, 4 runs (1 to 71 atoms): 99 to 401 s each on 16 vCPUs (AMD EPYC, Intel Xeon).", "HSE06+rVV10 single point in our DFT code, started from r²SCAN+rVV10's, with searches for lower electronic states, 4 runs (1 to 71 atoms): 13 to 35 s each on one H200.", "single points in our DFT code, with searches for lower electronic states, by r²SCAN+rVV10 (70 atoms): 187 s on 16 vCPUs (AMD EPYC).", "r²SCAN+rVV10 single points of the free atom in our DFT code, from 2 starts of its spin, with searches for lower electronic states (1 atoms): 224 s on 8 vCPUs (Intel Xeon).", "rev-vdW-DF2 single points of the free atom in our DFT code, from 2 starts of its spin, with searches for lower electronic states (1 atoms): 248 s on 8 vCPUs (Intel Xeon).", "RPBE single points of the free atom in our DFT code, from 2 starts of its spin, with searches for lower electronic states (1 atoms): 140 s on 8 vCPUs (Intel Xeon).", "HSE06+rVV10 single points of the free atom in our DFT code, from 2 starts of its spin, with searches for lower electronic states (1 atoms): 227 s on 8 vCPUs (AMD EPYC).", "r²SCAN+rVV10 relaxation of the solid metal in our DFT code (2 atoms): 18 s on 8 vCPUs (Intel Xeon)."]}